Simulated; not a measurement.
{"formula": "Cs2Li3GaO4", "space_group": "Ibam", "property": "electronic permittivity and Born charges", "method": {"name": "HSE06 perturbation theory, with the ions held, on the structure from r²SCAN", "program": "dft", "known_error": "In our tests of HSE06 on 19 crystals without moments, the electronic permittivity was typically 2% from the measured one, and at worst 35% too low."}, "notes": ["Those differ slightly, which adds to the error of any difference between the runs, and can by itself fail a check.", "The indices and the reflectance, at normal incidence, hold well below the gap and above the vibrations, and the polarisability is by Clausius and Mossotti's relation. A single permittivity is a mean over directions, and the single index and the reflectance follow from the mean electronic permittivity. The principal indices are listed lowest first, and the birefringence is their spread.", "Tensors have x along a and y in the plane of a and b, and a Born tensor is that of the atom at its site's listed position, with a row for each direction of the field. An element's sites are numbered in the structure's order.", "The structure's stability wasn't tested in HSE06.", "The remaining notes are on the crystal's structure and ground state.", "The gap in r²SCAN is typically 20 to 30% too narrow, by our tests."], "caution": "Some of these results are doubtful; see the notes after them.", "values": {"electronic_permittivity": 3.12, "refractive_index": 1.77, "principal_refractive_indices": [1.758, 1.759, 1.782], "birefringence": 0.024, "reflectance_below_the_gap": 0.077, "electronic_polarisability_Å3_per_formula_unit": 14.7, "electronic_permittivity_tensor": [[3.09, 0, 0], [0, 3.09, 0], [0, 0, 3.17]], "born_charges_e": [{"site": "Cs", "mean": 1.36, "tensor": [[1.28, -0.08, 0], [-0.01, 1.29, 0], [0, 0, 1.53]]}, {"site": "Li1", "mean": 0.91, "tensor": [[1.16, 0, 0], [0, 0.78, 0], [0, 0, 0.79]]}, {"site": "Li2", "mean": 1.0, "tensor": [[1.0, 0, 0.11], [0, 1.19, 0], [0, 0, 0.82]]}, {"site": "Ga", "mean": 2.4, "tensor": [[2.52, 0, 0], [0, 2.47, 0], [0, 0, 2.2]]}, {"site": "O", "mean": -2.01, "tensor": [[-2.06, 0.24, 0.1], [0.23, -2.05, -0.14], [0.25, -0.26, -1.92]]}]}, "structure": {"cell": {"a": 5.021, "b": 9.987, "c": 11.854}, "sites": [["Cs", "8j", 0.2394, 0.1276, 0], ["Li", "4a", 0, 0, 0.25], ["Li", "8g", 0, 0.2404, 0.25], ["Ga", "4b", 0.5, 0, 0.25], ["O", "16k", 0.2329, 0.3822, 0.1765]], "relaxed_in": "r²SCAN", "starting_structure": "a calculated one from the Materials Project"}, "ground_state": {"method": "r²SCAN", "program": "dft", "energy_above_hull_meV_per_atom": 0, "magnetic_order": "none"}, "notes_on_the_results": {"notes": ["The field's k-mesh was a little too coarse. So HSE06's response is corrected by two thirds of the change that r²SCAN shows from that mesh to a converged one, since HSE06's electronic permittivity changed by about that share in our tests. Uncorrected, the mean electronic permittivity is 3.11."]}, "run_times": {"this_property": ["HSE06 single point (20 atoms, 16 k-points): 13 s on 16 vCPUs (AMD EPYC).", "HSE06 DFPT permittivity and Born charges with their ground state (20 atoms, 16 k-points): 12 min on 16 vCPUs (AMD EPYC).", "r²SCAN DFPT permittivity and Born charges with their ground state (20 atoms, 16 k-points): 48 s on 16 vCPUs (AMD EPYC).", "r²SCAN DFPT permittivity and Born charges with their ground state (20 atoms, 45 k-points, further k-points of its own for the field's response): 12 s on 16 vCPUs (AMD EPYC).", "Together these used 3.5 vCPU-hours."]}}